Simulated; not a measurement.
{"formula": "K2CrSnF6", "space_group": "C2/m", "property": "magnetic ordering temperature, exchange couplings and magnons", "method": {"name": "r²SCAN+U (U = 1 eV on Cr) fit to collinear orders' energies, with a classical Monte Carlo", "program": "The DFT code and UppASD 6.0.2", "known_error": "On oxides and fluorides with a U it was mostly too low, and came within a quarter of the measured ordering temperature for 7 of 9 in our first test but only 1 of 11 in a second, where it gave 0.1 to 2 times the measured one, and it was far too high for a ferromagnetic iodide."}, "notes": ["These values belong to the calculated collinear order, which may well not be the real one, and another order would have others.", "The couplings are from the energies of collinear orders, with the relaxed crystal held. 18 runs were made, in cells of up to 40 atoms. The k-meshes have 18 to 36 points.", "The model leaves out anisotropy, which can hold a collinear order against a small gain.", "The Curie–Weiss temperature is much rougher than an ordering temperature, and can have the wrong sign where couplings compete.", "A coupling's neighbours are the number of such pairs that an atom of its first site has, on average.", "With the same couplings, quantum spins S would have mean-field and Curie–Weiss temperatures (S + 1)/S times as large as these classical ones.", "With a U the couplings and magnons may still be too strong. Classical spins order too low, which can hide that in the temperature.", "The values leave out spin–orbit coupling.", "The remaining notes are on the crystal's structure and ground state.", "In our tests on five chlorides and bromides, the gap in r²SCAN with a U was up to 1.5 eV too narrow. We have tested no fluoride, whose gap may be several eV too narrow.", "r²SCAN+U can choose the wrong magnetic order, or give one to a crystal that really has none."], "caution": "Some of these results are doubtful; see the notes after them.", "structure": {"cell": {"a": 10.691, "b": 5.909, "c": 6.177, "beta": 121.12}, "sites": [["K", "4i", 0.2592, 0, 0.7741], ["Cr", "2a", 0, 0, 0], ["Sn", "2d", 0, 0.5, 0.5], ["F", "4i", 0.2503, 0, 0.3387], ["F", "8j", 0.0533, 0.2364, 0.8309]], "relaxed_in": "r²SCAN+U (U = 1 eV on Cr)", "starting_structure": "a calculated one from the Alexandria database"}, "values": {"neel_temperature_K": null, "mean_field_temperature_K": null, "curie_weiss_temperature_K": -4.0, "model_keeps_the_order": false, "magnon_bandwidth_meV": null, "mean_spins_with_what_they_induce_μB": {"Cr": 4.0}, "chief_couplings": [{"pair": "Cr–Cr", "distance_Å": 5.91, "neighbours": 2, "spins": "parallel", "J_meV": 0.01}, {"pair": "Cr–Cr", "distance_Å": 6.11, "neighbours": 4, "spins": "parallel", "J_meV": 0.06}, {"pair": "Cr–Cr", "distance_Å": 6.18, "neighbours": 2, "spins": "opposed", "J_meV": -0.04}, {"pair": "Cr–Cr", "distance_Å": 6.43, "neighbours": 4, "spins": "opposed", "J_meV": -0.01}, {"pair": "Cr–Cr", "distance_Å": 8.55, "neighbours": 4, "spins": "opposed", "J_meV": 0.06}, {"pair": "Cr–Cr", "distance_Å": 9.18, "neighbours": 2, "spins": "opposed", "J_meV": -0.7}]}, "ground_state": {"method": "r²SCAN+U", "program": "dft", "energy_above_hull_meV_per_atom": 173, "magnetic_order": "antiferromagnetic"}, "notes_on_the_results": {"notes": ["They are fitted to E = −Σ J e·e over pairs of unit vectors, so a positive J favours parallel spins. There are 6 couplings, out to 9.2 Å, which take in those of longer bonds. The fit misses the energies by 0.01 meV per spin, where those energies span 1.7 meV per spin. One of the orders lies 0.08 meV per spin below the calculated order.", "All of one atom's couplings add up to: Cr +1.53 meV. In such a sum each counts as positive where it favours this order. In the model, parallel spins lie 1.3 meV per spin above this order, with the structure held.", "Cooled in UppASD, the model ends in a spiral or canted state, 0.10 meV per spin below this order. That gain is 11.8% of the cooled state's energy. In that state the Cr–Cr pairs at 6.11 Å that are parallel in this order have a mean cosine of +0.31, and the Cr–Cr pairs at 8.55 Å that are opposed in this order have a mean cosine of +0.81.", "In a classical Monte Carlo (UppASD) the cooled state orders at 3.5 K, against 6.7 K in mean field. Since that state isn't the collinear order that was calculated, neither of its temperatures is given as a value. The order's stiffness depends on distant couplings, which stand in for all longer ones, so the Monte Carlo's figure is rough."]}, "run_times": {"this_property": ["r²SCAN+U single point, 6 runs (20 atoms, spin-polarised): from 8 s to 12 s (both of those: 30 k-points) on 4 vCPUs (AMD EPYC), summing to 63 s.", "r²SCAN+U single point, 12 runs (spin-polarised): from 10 s (20 atoms, 32 k-points) to 30 s (40 atoms, 18 k-points) on 16 vCPUs, summing to 4.4 min.", "UppASD, classical Heisenberg Monte Carlo temperature scan with the model's ground state (2 spins and 18 couplings per cell, supercells of some thousands of spins): 44 s on 16 vCPUs (AMD EPYC).", "Together these used 86 vCPU-minutes."]}}